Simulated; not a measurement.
{"property": "capture of carriers at a defect's level", "host": "wurtzite GaN", "formula": "GaN", "space_group": "P6_3mc", "defect": "F on a site of N next to O on a site of N", "symbol": "F_N–O_N", "level": "(+2/+1)", "series": ["Capture at the levels of F_N–O_N in wurtzite GaN", "Capture at the (+2/+1) level of F_N in wurtzite GaN, alone and with a neighbouring defect", "Capture at the (+2/+1) level of O_N in wurtzite GaN, alone and with a neighbouring defect"], "method": "Every value is calculated by DFT, and not measured, in our plane-wave PAW DFT code. Each is under its method's name: the screened hybrid HSE06; DD-r²SCAN, which is r²SCAN with a share of 1/ε∞ = 0.184 of unscreened exact exchange; the middle-range hybrid HISS; or plain r²SCAN, whose gap is too narrow. The cell has 156 sites, on r²SCAN's lattice, with one mean-value k-point and smooth cutoffs centred on 510 eV (HSE06 and HISS) and 570 eV (DD-r²SCAN and r²SCAN). Each charge's start came from a search of many sites, shapes and spins in r²SCAN and HSE06, on an earlier build. HSE06 relaxed those starts. To find two states that a downhill path joins, one charge's structure is then given the other charge and relaxed. Each method relaxed both states at those spins, and followed each along the line through the minima, with closed shells kept unpolarised. Lower electronic states were searched for at both minima's structures, and not at the other points. The points take a looser SCF tolerance than the default, which moved a test's energy by under 0.2 meV. Where the carrier leaves its orbital on the defect, the difference of the two curves is extended as a straight line. Levels have Kumagai and Oba's correction (Phys. Rev. B 89, 195205), and count from that method's own band edges. The ions beyond the cell are added, as a second vibration that a point charge displaces, to the relaxation energies, Huang–Rhys factors, light, barriers and cross-sections. Cross-sections follow Alkauskas, Yan and Van de Walle (Phys. Rev. B 90, 075202), on each method's anharmonic curves. All take HSE06's electron–phonon coupling with the bands within 26 meV of the edge, uncorrected for the cell's charge, and a point charge's Sommerfeld factor at HSE06's harmonic mean mass. That analysis is by our own code. There is no spin–orbit coupling, dispersion term, vibrational entropy or narrowing of the gap by vibrations.", "lab_check": {"result": "This kind missed most of the marks that were set before it was compared with measurements. Only its levels passed. The figures are HSE06's, mostly for Si, Ge and GaN, and no gate oxide or silicon nitride was checked.", "levels": "Passed in HSE06 and DD-r²SCAN, and missed in the other two. 55 of 57 were found, and missed by 0.13 eV on average (10% of the gap), and by up to 0.67. DD-r²SCAN's missed by 0.13, HISS's by 0.18 and r²SCAN's by 0.28. Differences within a host missed by 0.14 eV, which is 90% of their mean size, though those over 0.2 eV had the right sign in 93% of pairs. The only three in oxides (Ga₂O₃ and ZnO) were all about 0.4 eV too shallow (34 to 71% of their depth). HSE06's gaps of GaN and AlN are 8% too narrow, and the other hybrids' 5 to 16% too wide. Oxides' gaps may be further off.", "relaxation_energies": "Missed. 20 were too large by 0.17 eV on average (53% of the measured mean), as an offset and not a factor, and the other hybrids' were larger still. In GaN about 0.07 eV of that comes from how the measured ones are defined. Changes within a host were good to 28%, and those over 0.1 eV had the right sign in 96% of pairs. Ten phonon energies were 37% too low, largely as they leave out the ions beyond the cell.", "light": "Missed. All 16 energies were too low, by 0.45 eV on average (17%; DD-r²SCAN's missed by 12% and HISS's by 11%) and by up to 1.3 in ZnO, though changes over 0.2 eV within a host all had the right sign. Ten widths in GaN were within 11% on average, but their order was unreliable.", "cross_sections": "Missed badly. 30 of 44 got a value. The 16 that release under three times their relaxation energy were off by a median factor of 10, and by up to 10⁵. The other 14 were off by a median factor of about 6,000, and by up to 10¹⁰ or more, nearly all too low, as were all 7 at attractive centres.", "barriers": "Missed. The cross-sections' own had a value for only 11, which missed by 0.02 eV on average, or as much as their size. Of the 16 classical barriers on the curves, 8 were under 0.1 eV, and the rest were 0.12 to 2.3 eV. So a high barrier or a small cross-section here doesn't show that the real capture is slow."}, "known_error": "A random sample, of 69 levels of 25 defects, was repeated in HSE06 in a cell about twice as large, at one k-point. In gaps over 2 eV the levels moved by 0.3% of the gap on average, the relaxation energies by 1.5% of their mean and the barriers by 5% of theirs. In narrower gaps those were 1.3%, 7% and 27%, the last mostly in a few cases. Cross-sections typically moved under twofold, but at worst by over 10⁵ (in Ge). By the later, fuller set of those repeats, about one in nine distances between the minima, and one in seven Huang–Rhys factors, moved by 10% or more. Searching 26 crossings in all coordinates changed their barriers by about 20% of their mean, and lowered 5 by over 0.1 eV. In a small cell, VASP's HSE06 repeated 172 sums of the two relaxation energies to 0.3% of their mean in the wider gaps, and to 0.5% in the narrower. In one more it ended in another electronic state, and was 55% higher. A barrier that rests on an extended curve is rough. Searching 61 defects again, with three times the random moves, found a lower state at 7 of their 183 stable charges (4%).", "definitions": "Q is the mass-weighted distance along the straight line from the higher charge's minimum (x = 0) to the lower's (x = 1). A charge's relaxation energy is its energy at the other's structure above its own minimum. Its phonon energy is from the cell's curvature along Q about that minimum, and its Huang–Rhys factor counts the phonons in its relaxation. A barrier on the curves is the least classical energy at which the two states meet, with the carrier at its band's edge. Tunnelling or a crossing off the line can make a real activation energy far lower, and a repulsive centre's field adds to it. Marcus's is (released − λ)²/4λ, for the mean relaxation energy λ, where the two are within twofold. A capture is inverted if it releases more than the final charge's relaxation energy. Light's energies are vertical ones, between the level and that band's edge. They're given where they lie in the gap and both charges keep the carrier on the defect, and don't show that it glows. A width is at half height, for a Gaussian. It takes one vibration along the line for all those in the cell, and so is narrower than they would give wherever soft and stiff ones both take part. A cross-section is for direct capture by many phonons alone, into one final structure, and is the coefficient over √(3kT/m), with the density-of-states mass. It leaves out capture through excited or hydrogen-like states, other vibrations, Auger capture and light, so a real one can be far larger. The carrier is taken to be in its band, though many oxides trap holes by themselves. A host's atom between the sites, with an empty site beside it, has sometimes just swung aside by about 1 Å, with its bonds whole. A small v is a vacancy.", "notes_with_values_in_HSE06_unless_they_name_another_method": ["Some of these results are doubtful; see the notes after them."], "band_gap_eV": {"HSE06": 3.21, "DD-r²SCAN": 3.69, "HISS": 4.06, "r²SCAN": 2.36}, "level_above_valence_band_eV": {"HSE06": 1.92, "DD-r²SCAN": 2.2, "HISS": 2.41, "r²SCAN": 1.35}, "distance_between_the_minima_u½Å": {"HSE06": 3.37, "DD-r²SCAN": 3.32, "HISS": 3.22, "r²SCAN": 4.37}, "longest_move_of_an_atom_Å": {"HSE06": 0.41, "DD-r²SCAN": 0.39, "HISS": 0.38, "r²SCAN": 0.42}, "part_of_each_relaxation_energy_from_ions_beyond_the_cell_eV": 0.14, "states": [{"charge": 2, "net_spin_μB": 1, "structure_in_HSE06": "One F lies 0.56 Å from a 4-fold site of N, with 4 Ga at 2.06 to 2.59 Å. One O lies on a 4-fold site of N, with 4 Ga at 1.99 to 2.06 Å. Those two atoms are 3.82 Å apart.", "relaxation_energy_eV": {"HSE06": 1.09, "DD-r²SCAN": 1.11, "HISS": 1.17, "r²SCAN": 1.15}, "phonon_energy_meV": {"HSE06": 26, "DD-r²SCAN": 27, "HISS": 29, "r²SCAN": 21}, "Huang_Rhys_factor": {"HSE06": 38.0, "DD-r²SCAN": 38.0, "HISS": 37.0, "r²SCAN": 50.0}}, {"charge": 1, "net_spin_μB": 0, "structure_in_HSE06": "One F lies 0.97 Å from a 4-fold site of N, with 3 Ga at 1.95 to 2.08 Å. One O lies on a 4-fold site of N, with 4 Ga at 1.96 to 2.17 Å. Those two atoms are 4.27 Å apart.", "relaxation_energy_eV": {"HSE06": 0.89, "DD-r²SCAN": 0.92, "HISS": 1.01, "r²SCAN": 0.82}, "phonon_energy_meV": {"HSE06": 26, "DD-r²SCAN": 27, "HISS": 28, "r²SCAN": 22}, "Huang_Rhys_factor": {"HSE06": 30.0, "DD-r²SCAN": 31.0, "HISS": 32.0, "r²SCAN": 32.0}}], "electron_capture": {"reaction": "F_N–O_N(+2) + e⁻ → F_N–O_N(+1)", "centre": "attractive", "energy_released_eV": {"HSE06": 1.3, "DD-r²SCAN": 1.49, "HISS": 1.64, "r²SCAN": 1.02}, "barrier_rests_on_an_extended_curve_in": "HSE06 and r²SCAN", "barrier_on_the_curves_eV": {"HSE06": 0.07, "r²SCAN": 0.02}, "Marcus's_barrier_eV": {"HSE06": 0.02, "DD-r²SCAN": 0.05, "HISS": 0.07, "r²SCAN": 0.0}, "emitted_light_eV": {"HSE06": 0.4, "DD-r²SCAN": 0.57, "HISS": 0.63, "r²SCAN": 0.2}, "its_width_at_0_K_eV": {"DD-r²SCAN": 0.38, "HISS": 0.41}, "absorbed_light_that_frees_the_carrier_eV": {"HSE06": 2.38, "DD-r²SCAN": 2.6, "HISS": 2.81, "r²SCAN": 2.17}, "doubts_on_the_cross_section": "A value over 2.1e-13 cm² passes what s-wave scattering allows at 300 K, so it only shows that the capture is very fast.", "direct_multiphonon_cross_section_at_300_K_cm²": {"HSE06": 8.6e-13, "DD-r²SCAN": 1.2e-13, "HISS": 8.5e-14, "r²SCAN": 5e-12}, "its_range_among_the_hybrids_in_decades": 1.0, "in_HSE06": {"coupling_eV_per_u½Å": 0.15, "coupling_taken_at": "F_N–O_N(+1)", "Sommerfeld_factor_at_300_K": 15.0, "coefficient_at_300_K_cm³_per_s": 2.2e-05, "cross_section_cm²": {"150 K": 1e-12, "450 K": 8.2e-13}, "its_activation_energy_near_300_K_eV": 0.0}}, "hole_capture": {"reaction": "F_N–O_N(+1) + h⁺ → F_N–O_N(+2)", "centre": "repulsive", "energy_released_eV": {"HSE06": 1.92, "DD-r²SCAN": 2.2, "HISS": 2.41, "r²SCAN": 1.35}, "barrier_rests_on_an_extended_curve_in": "r²SCAN", "barrier_on_the_curves_eV": {"r²SCAN": 0.01}, "Marcus's_barrier_eV": {"HSE06": 0.22, "DD-r²SCAN": 0.34, "HISS": 0.4, "r²SCAN": 0.03}, "emitted_light_eV": {"HSE06": 0.83, "DD-r²SCAN": 1.09, "HISS": 1.24, "r²SCAN": 0.2}, "its_width_at_0_K_eV": {"HSE06": 0.46, "DD-r²SCAN": 0.47, "HISS": 0.49}, "absorbed_light_that_frees_the_carrier_eV": {"HSE06": 2.81, "DD-r²SCAN": 3.12, "HISS": 3.43, "r²SCAN": 2.17}, "direct_multiphonon_cross_section_at_300_K_cm²": {"HSE06": 4e-20, "DD-r²SCAN": 3e-21, "HISS": 6.1e-22}, "its_range_among_the_hybrids_in_decades": 1.8, "in_HSE06": {"coupling_eV_per_u½Å": 0.018, "coupling_taken_at": "F_N–O_N(+1)", "Sommerfeld_factor_at_300_K": 0.0056, "coefficient_at_300_K_cm³_per_s": 4e-13, "cross_section_cm²": {"150 K": 1.5e-21, "450 K": 2.5e-19}, "its_activation_energy_near_300_K_eV": 0.12}}, "agreement_between_methods": {"the_level_lies": {"in the gap's upper half": "HSE06, DD-r²SCAN, HISS and r²SCAN"}, "the_lower_barrier_on_the_curves_is": {"the electron's": "HSE06, DD-r²SCAN and HISS", "neither, within 0.05 eV or both too high": "r²SCAN"}, "the_electron's_capture_is": {"inverted": "HSE06, DD-r²SCAN, HISS and r²SCAN"}, "the_hole's_capture_is": {"inverted": "HSE06, DD-r²SCAN, HISS and r²SCAN"}, "range_of_λ_among_the_hybrids_as_percent_of_its_mean": 10}, "atoms_in_HSE06": {"orbital_that_takes_the_carrier": "By Löwdin's projections at x = 0.5 and one k-point, which can make like atoms differ, it has 38% on Ga4 (mostly p), 6% on N4 (mostly p), 6% on N3 (mostly p), 5% on Ga6 (mostly p) and 5% on Ga7 (mostly p), and 6% on the half of the atoms that is furthest from the defect.", "bonds_and_near_distances_that_change_most_Å_from_+2_to_+1": ["Ga4–O1 2.057 → 2.172", "Ga5–F1 2.064 → 1.951", "Ga4–N3 1.922 → 2.002", "Ga4–N4 1.923 → 2.002", "Ga6–N1 1.895 → 1.943", "Ga7–N2 1.894 → 1.940"], "columns": "atom | place at x = 0, in Å from the defect's middle | move to x = 1, in Å | moments at x = 0 and 1, in μB | Bader charges likewise", "nearest_atoms": ["F1 | 0.00 1.20 -1.48 | 0.01 0.31 -0.27 | 0.08 0.00 | -0.87 -0.87", "O1 | 0.00 -1.20 1.48 | 0.00 0.00 0.07 | 0.07 0.00 | -1.37 -1.37", "Ga1 | 1.67 -2.12 2.06 | -0.01 0.01 0.00 | 0.01 0.00 | 1.73 1.73", "Ga2 | -1.67 -2.12 2.06 | 0.02 0.01 0.00 | 0.01 0.00 | 1.73 1.73", "Ga3 | 0.00 0.74 2.01 | 0.00 -0.01 -0.01 | 0.03 0.00 | 1.73 1.73", "Ga4 | 0.00 -1.22 -0.57 | 0.00 0.25 -0.04 | 0.37 0.00 | 1.27 0.86", "Ga5 | 0.00 0.74 -3.49 | 0.00 0.01 -0.05 | 0.01 0.00 | 1.72 1.74", "Ga6 | -1.77 1.74 -0.54 | 0.10 -0.10 0.00 | 0.04 0.00 | 1.71 1.65", "Ga7 | 1.77 1.74 -0.53 | -0.09 -0.09 0.00 | 0.04 0.00 | 1.70 1.65", "N1 | -1.61 3.49 -1.23 | -0.01 -0.03 0.02 | 0.00 0.00 | -1.67 -1.67", "N2 | 1.61 3.49 -1.22 | 0.01 -0.02 0.03 | 0.00 0.00 | -1.67 -1.67", "N3 | 1.60 -2.08 -1.21 | -0.03 0.02 0.01 | 0.07 0.00 | -1.67 -1.68", "N4 | -1.60 -2.08 -1.21 | 0.02 0.02 0.01 | 0.07 0.00 | -1.67 -1.68"]}, "curves_in_HSE06": {"columns": "x | Q in u½Å | the cell's energy in eV above its own minimum, of F_N–O_N(+2) | of F_N–O_N(+1). Brackets mark a point that the curve leaves out, as one charge's electrons are changing their state there or before it, and a dash one that wasn't obtained.", "points": ["-2.24 | -7.56 | 2.400 | –", "-1.51 | -5.09 | 1.200 | (2.479)", "-0.84 | -2.84 | 0.536 | (1.776)", "-0.39 | -1.30 | 0.130 | (1.244)", "0.00 | 0.00 | 0.000 | 0.748", "0.25 | 0.84 | 0.058 | 0.452", "0.50 | 1.68 | 0.235 | 0.212", "0.75 | 2.53 | 0.531 | 0.055", "1.00 | 3.37 | 0.944 | 0.000", "1.40 | 4.72 | 1.833 | 0.154", "1.79 | 6.02 | (2.902) | 0.610", "2.18 | 7.35 | (3.814) | 1.404", "2.60 | 8.74 | – | 2.602"]}, "host_crystal": {"primitive_cell_Å": ["3.1839 0.0000 0.0000", "-1.5920 2.7574 0.0000", "0.0000 0.0000 5.1846"], "supercell_matrix": [[3, -1, 1], [-2, -3, 2], [1, -2, -2]], "nearest_image_Å": 12.6, "means_over_directions_in_r²SCAN": {"optical_permittivity": 5.43, "static_permittivity": 9.95, "mean_longitudinal_optical_phonon_meV": 91}, "masses_of_one_band_and_valley_in_HSE06": {"electron": {"density_of_states": 0.2, "harmonic_mean": 0.2}, "hole": {"density_of_states": 1.4, "harmonic_mean": 0.51}}}, "notes_on_the_results": {"notes_with_values_in_HSE06_unless_they_name_another_method": ["F_N–O_N(+2) is never the lowest charge (a negative U), by at least 0.18 eV: +3 and +1 are equal at 2.06 eV from the valence band's edge.", "This F_N–O_N(+1) lies 0.04 eV above the lowest that was found at that charge. The level between the two charges' lowest states is at 1.88 eV from the valence band's edge.", "In the search for starts this pair at +2 lay above its separated parts at every Fermi level, so there it isn't bound, and would last only while they can't move.", "When the lowest F_N–O_N(+1) was given a hole, it relaxed to a state 0.09 eV above the lowest F_N–O_N(+2)."]}, "run_times": ["HSE06 relaxation and search for lower electronic states in our DFT code, 4 runs (156 atoms): 22 to 33 s each on one H100.", "HSE06 in our DFT code: both charges' relaxations, the points of both curves, and the searches for lower electronic states (156 atoms): 166 s on one H100.", "HSE06 relaxation of the perfect supercell, and band edges in the primitive cell, in our DFT code (156 atoms): 16 s on one H200.", "HSE06 electron–phonon couplings with the band edges in our DFT code (156 atoms): 129 s on one H100.", "DD-r²SCAN in our DFT code: both charges' relaxations, the points of both curves, and the searches for lower electronic states (156 atoms): 256 s on one H100.", "DD-r²SCAN relaxation of the perfect supercell, and band edges in the primitive cell, in our DFT code (156 atoms): 23 s on one H200.", "HISS in our DFT code: both charges' relaxations, the points of both curves, and the searches for lower electronic states (156 atoms): 218 s on one H100.", "HISS relaxation of the perfect supercell, and band edges in the primitive cell, in our DFT code (156 atoms): 27 s on one H200.", "r²SCAN in our DFT code: both charges' relaxations, the points of both curves, and the searches for lower electronic states (156 atoms): 851 s on 32 vCPUs (Intel Xeon 6975P-C).", "r²SCAN relaxation of the perfect supercell, and band edges in the primitive cell, in our DFT code (156 atoms): 24 s on 32 vCPUs (AMD EPYC)."]}